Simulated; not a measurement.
{"molecule": "B(vinyl)", "what": "The cross section and rate for the ionisation of vinylboron by electrons, with its polarisability, in the gas", "formula": "C2H3B", "ligands": {"vinyl": "vinyl"}, "about": "Each species is calculated as one molecule in vacuum, in its lowest form found. Molecules are chosen to fill series, and some have never been made.", "series": ["The ions of M(vinyl), in the gas", "The ions of BX, in the gas", "The ions of B(vinyl)ₙ, in the gas"], "method": {"structure": "The lowest form found of the neutral, a singlet, from starts that the learned potential OrbMol-v2 proposed. It was relaxed in ωB97X-D3(BJ), in PySCF.", "cross_section": "The binary-encounter-Bethe (BEB) model of Kim and Rudd (Phys. Rev. A 50, 3954), a formula with no fitted constant, on the binding and kinetic energies of Hartree–Fock orbitals from PySCF 2.15.1. Those are in def2-TZVP. The level with the largest share (100%) of the orbital that ωB97X-D3(BJ)'s ion lacks is moved to ωB97M-V's vertical ionisation energy, as is any that lies above that, and the others keep Hartree–Fock's energies, which are often too deep. The rates depend strongly on those levels, so they're rougher than the peak. It's the total over all the ions that a collision gives, but leaves out excitation followed by autoionisation. Orbitals of like energies are listed together.", "on_G₀W₀'s_levels": "The same sum, on ωB97X-D3(BJ)'s orbitals in that basis, with their binding energies from PySCF's G₀W₀ (density-fitted, by analytic continuation), and with no level moved. Each estimates a band of the photoelectron spectrum, without spin–orbit coupling, though beyond about 20 eV a real band often breaks up into satellites. Levels that DFT puts deeper than 40 eV only keep DFT's energies, and are marked so. A level's make-up is Löwdin's, in the free atoms' orbitals.", "dipole_and_polarisability": "ωB97M-V without its VV10 term, in PySCF, with all electrons in x2c-TZVPPall and diffuse functions. The polarisability is the electronic part alone, from the dipole in small static fields."}, "checks_against_measurements": ["On 13 measured peak cross sections of main-group molecules (etchants, CO2 and halides of Si, Ga, Ge and Sn), BEB on Hartree–Fock's levels is off by a mean of 1.54 Å² (20.6%), and it misses the limits that were set beforehand (20% in values, 50% in their differences, and 85% of those with the right sign). Its mean signed error is -9.8%, and its largest is 3.71 Å². Its differences between related molecules are 38% off, and 10 of the 11 that are clearly not zero have the right sign. On those 13, BEB on G₀W₀'s levels is off by 22.7%, and misses the limits too. On 7 more (alcohols, oxides of nitrogen and C2H2), which are too few to judge, the two are off by 12.5% and 20.6%, or 16.1% and 19.5% with a rough value for SiMe4.", "The rates, and the cross sections away from the peak, aren't checked.", "On 240 measured photoelectron bands up to 20 eV, of 50 small closed-shell molecules with no metal (matched in order), G₀W₀ is off by a mean of 0.24 eV (1.6%) and at most 1.0 eV, which passes the limit of 3% that was set beforehand. On 58 measured first bands of closed shells, many with heavy atoms, G₀W₀ is off by a mean of 0.15 eV (1.3%) and at most 0.5 eV, which passes the limit of 3% that was set beforehand. Radicals' aren't checked.", "On 16 measured polarisabilities (of hydrides, halides, three metallocenes and OsO4), ωB97M-V is off by a mean of 0.31 Å³ (3.6%), which passes the limit of 6% that was set beforehand, as do its trends. It had no case like this one, so this counts as unchecked."], "vertical_ionisation_energy_eV": {"ωB97M-V": 8.65, "PBE0-D3(BJ)": 8.39, "r²SCAN-D4": 8.22, "B2GP-PLYP-D3(BJ)": 8.47, "CCSD(T)": 8.73}, "Hartree–Fock_orbitals_[binding_eV,kinetic_eV,electrons]": [[9.0, 24.5, 2, "moved to the ionisation energy"], [11.4, 24.9, 2], [14.8, 31.4, 2], [16.7, 35.4, 2], [18.8, 26.8, 2], [22.4, 35.0, 2], [29.2, 40.5, 2], [208.1, 297.2, 2], [306.3, 435.9, 4]], "BEB_cross_section_Å²": {"10 eV": 0.299, "12 eV": 0.803, "15 eV": 1.68, "20 eV": 3.13, "30 eV": 5.2, "50 eV": 6.78, "70 eV": 7.0, "100 eV": 6.67, "200 eV": 5.14, "500 eV": 2.95, "1000 eV": 1.78}, "its_peak": {"eV": 67, "Å²": 7.0}, "BEB_rate_coefficient_for_Maxwellian_electrons_m³_per_s": {"kT = 2 eV": {"value": 3.9e-16, "with_the_methods'_highest_and_lowest_ionisation_energies": [3.7e-16, 5.1e-16]}, "kT = 3 eV": {"value": 2.4e-15, "with_the_methods'_highest_and_lowest_ionisation_energies": [2.4e-15, 2.9e-15]}, "kT = 5 eV": {"value": 1.3e-14, "with_the_methods'_highest_and_lowest_ionisation_energies": [1.2e-14, 1.4e-14]}, "kT = 10 eV": {"value": 5.6e-14, "with_the_methods'_highest_and_lowest_ionisation_energies": [5.5e-14, 5.9e-14]}}, "on_G₀W₀'s_levels": {"G₀W₀_levels_[binding_eV,kinetic_eV,electrons,make-up]": [[8.8, 25.9, 2, "44% B 2s, 41% B 2p"], [11.7, 26.8, 2, "90% C 2p"], [14.1, 32.0, 2, "49% C 2p, 35% H 1s"], [15.6, 35.9, 2, "69% C 2p"], [17.5, 27.3, 2, "67% C 2p, 21% H 1s"], [20.3, 35.9, 2, "34% C 2s, 28% C 2p"], [25.5, 41.3, 2, "63% C 2s"], [187.8, 296.5, 2, "100% B 1s", "DFT's"], [280.3, 435.4, 4, "99% C 1s", "DFT's"]], "BEB_cross_section_Å²": {"10 eV": 0.248, "12 eV": 0.691, "15 eV": 1.56, "20 eV": 3.1, "30 eV": 5.35, "50 eV": 7.02, "70 eV": 7.25, "100 eV": 6.92, "200 eV": 5.34, "500 eV": 3.07, "1000 eV": 1.85}, "its_peak": {"eV": 68, "Å²": 7.26}, "BEB_rate_coefficient_for_Maxwellian_electrons_m³_per_s": {"kT = 2 eV": 3.4e-16, "kT = 3 eV": 2.2e-15, "kT = 5 eV": 1.2e-14, "kT = 10 eV": 5.6e-14}, "agreement": "Its first level, at 8.80 eV, is 2% above ωB97M-V's vertical ionisation energy. Its peak is 4% above that on Hartree–Fock's levels, and its rate at kT = 3 eV is 8% below theirs."}, "in_ωB97M-V": {"dipole_moment_D": 3.33, "mean_polarisability_Å³": 6.91}, "atoms_in_ωB97X-D3(BJ)_Å": "B 0.000 0.000 0.000; C 1.671 -1.386 0.976; C 0.435 -1.399 0.463; H 2.241 -0.460 1.029; H 2.166 -2.273 1.362; H -0.143 -2.318 0.406", "run_times": ["ωB97X-D3(BJ) relaxations of a neutral species, with its vibrations, and its single points in four functionals and with spin–orbit coupling, and its ions at that structure, its Hartree–Fock orbitals and its dipole in small fields, in PySCF (6 atoms): 169 s on 4 vCPUs (AMD EPYC).", "ωB97X-D3(BJ) single points of a neutral and its cation, with the neutral's Hartree–Fock orbitals and G0W0 levels, in PySCF (6 atoms): 15 s on 4 vCPUs (AMD EPYC)."]}